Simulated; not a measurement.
{"formula": "GeSe", "space_group": "I4/m", "property": "relaxed structure and formation energy", "method": {"name": "r²SCAN+rVV10", "program": "dft", "known_error": "On crystals of molecules or chains in our tests, it missed measured formation enthalpies by 0.07 eV per atom and volumes by 3% on average. Its competing phases and elements may have used any of our builds. Put on one zero, their energies agreed within 0.13 meV per atom in nine of ten, but about one magnetic run in fifty ended in another state."}, "notes": ["The hull is built from a list of measured and predicted phases of these elements, in the same method. Most of those were relaxed by a learned potential and then loosely by DFT, which in a few left the potential's cell as it was.", "The formation energy is relative to diamond Ge and trigonal Se."], "caution": "Some of these results are doubtful; see the notes after them.", "values": {"formation_energy_eV_per_atom": -0.122, "energy_above_hull_meV_per_atom": 120, "cohesive_energy_eV_per_atom": 3.5, "band_gap_eV": 0.95, "gap_is_direct": false, "least_direct_gap_eV": 1.19, "density_g_per_cm3": 4.96, "volume_Å3_per_atom": 25.35, "magnetic_order": "none", "dimensions_of_bonding": 1, "is_polar": false, "nearest_neighbours_Å": {"Ge–Se": 2.53}, "neighbours": {"Ge": "5 Se (2 at 2.53 to 2.54, 2 at 2.86 and 1 at 3.28 Å, the nearest two 92° apart)", "Se": "5 Ge (2 at 2.53 to 2.54, 2 at 2.86 and 1 at 3.28 Å, the nearest two 88° apart)"}, "shortest_distances_of_other_pairs_Å": {"Ge–Ge": 3.53}, "lowest_mixture_of_other_formulas": [{"formula": "GeSe2", "space_group": "I-42d", "share_of_atoms": 0.75, "formation_energy_eV_per_atom": -0.301, "structure_is_from": "the Materials Project"}, {"formula": "Ge", "share_of_atoms": 0.25}], "energy_above_that_mixture_meV_per_atom": 104}, "measured": ["Measured on GeSe (Pnma): band gap 1.0 eV (single crystal, optical absorption).", "Measured on GeSe (orthorhombic distorted rocksalt, Pnma): band gap 1.1 eV.", "Measured on GeSe (Pnma): band gap 1.2 eV (optical).", "Measured on GeSe (Pnma): cohesive energy 642 kJ/mol (heats of formation).", "Measured on GeSe (Pnma): cohesive energy 642 kJ/mol, or 3.33 eV per atom (heats of formation).", "Measured on GeSe (orthorhombic, Pnma): density 5.52 g/cm³.", "Measured on GeSe (Pnma): formation enthalpy -50.3 kJ/mol (298.15 K).", "Measured on GeSe (Pnma): formation enthalpy -50.3 kJ/mol (298.15 K, fluorine combustion calorimetry).", "Measured on GeSe (orthorhombic layered, Pnma): smallest direct gap 1.21 eV (300 K, photoreflectance).", "Measured on GeSe (Pnma): smallest direct gap 1.15 eV (single crystal, room-temperature absorption).", "Measured on GeSe (Pnma): volume 22.91 Å³/atom (diffraction).", "Measured on GeSe (Pnma): volume 22.57 Å³/atom (diffraction)."], "structure": {"cell": {"a": 8.422, "c": 5.719}, "sites": [["Ge", "8h", 0.0594, 0.299, 0], ["Se", "8h", 0.2066, 0.5623, 0]], "relaxed_in": "r²SCAN+rVV10", "before_relaxation": {"source": "a calculated one from the Alexandria database", "space_group": "I4/m", "cell": {"a": 8.763, "c": 5.764}, "sites": [["Ge", "8h", 0.0686, 0.312, 0], ["Se", "8h", 0.202, 0.5713, 0]]}}, "notes_on_the_results": {"notes": ["DFT reaches this structure both by itself and after a learned potential has taken the relaxation's first steps. No distortion of lower symmetry was looked for, except any that an order of spins or orbitals brings, so the crystal may be unstable against one.", "Through its 5 Se, Ge shares edges with 7 Ge, and corners with 6 Ge (Ge–Se–Ge 76 to 178°).", "The strongest bonds, judged by their lengths, form chains, and the shortest contact between those is Ge–Se at 3.28 Å.", "The crystal lies 120 meV per atom above another structure of this formula, one from Alexandria in space group R-3m, whose strongest bonds, judged by their lengths, form layers. That structure has a formation energy of −0.242 eV per atom and 23.9 Å³ per atom, and is listed with 4 atoms in its primitive cell. On its own mesh of k-points, that structure's gap is 0.1 eV in r²SCAN+rVV10 (a full calculation, which looks between those k-points, may find it up to 1 eV narrower, or closed).", "Another structure of this formula, a measured one (COD 1528768) in space group Pnma, whose strongest bonds, judged by their lengths, form layers, lies 91 meV per atom below the crystal.", "No moments survive from a start with parallel spins.", "The band gap is indirect, from a point near k = (0.5, 0.17, 0.5) to a point near k = (0.13, 0.75, 0). The least direct gap lies at a point near k = (0.42, 0.31, 0.5). Here k is in the reciprocal axes of the conventional cell.", "At its size, the gap in r²SCAN+rVV10 is typically 20 to 40% too narrow, by our tests, and can be under half the real one."]}, "run_times": {"relaxation_and_ground_state": ["The learned potential PET-MAD, first guess at the structure, which DFT may not use (8 atoms): 11 s on 4 vCPUs (Intel Xeon).", "r²SCAN+rVV10 single point, 2 runs (8 atoms, 45 k-points, spin-polarised): 7 to 8 s each on 4 vCPUs (Intel Xeon).", "r²SCAN+rVV10 relaxation, 3 runs (8 atoms): from 10 s to 16 s (both of those: 32 k-points, 6 steps) on 4 vCPUs (Intel Xeon), summing to 38 s.", "r²SCAN+rVV10 relaxation (8 atoms, 256 k-points, 6 steps): 12 s on 16 vCPUs (Intel Xeon).", "r²SCAN+rVV10 single point with band energies, 3 runs (8 atoms, 45 k-points): from 8 s (bands at 35 k-points) to 12 s (bands at 47 k-points) on 4 vCPUs (Intel Xeon), summing to 29 s.", "Together these used 9.4 vCPU-minutes."]}}